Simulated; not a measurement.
{"formula": "Ce2Mo2C3", "space_group": "C2/m", "property": "plasma frequency and Fermi velocity", "method": {"name": "r²SCAN", "program": "The DFT code and BoltzTraP2 26.3.1", "known_error": "In our tests on 28 metals, its plasma frequencies missed the measured ones by 13% in the median and were mostly too high, most of all in the magnets Fe and FeSn, at 1.7 and 2.6 times the measured."}, "notes": ["BoltzTraP2 interpolated the bands from 4236 irreducible k-points. The sums over the Fermi surface are at 300 K, without spin–orbit coupling. The plasma frequency is Drude's, unscreened. All electrons are taken to have one mean free path λ, which isn't calculated. Correlations that make electrons heavier are left out.", "Where Ce's 4f states lie at the Fermi level, their correlation can make the real velocity and plasma frequency far lower.", "The remaining notes are on the crystal's structure and ground state.", "r²SCAN leaves the 4f electron of trivalent Ce at the Fermi level, which can make an insulator a metal. A partly filled 4f shell has several states in r²SCAN, and a calculation can end in one that is up to 0.1 eV per atom above the lowest."], "caution": "The crystal's structure or ground state is in some doubt; see the notes after the results.", "values": {"plasma_frequency_eV": 2.25, "rms_fermi_velocity_1e5_m_per_s": 2.17, "resistivity_times_mean_free_path_1e-16_ohm_m2": 22.9, "lowest_plasma_frequency_eV": 1.8, "highest_plasma_frequency_eV": 2.85, "resistivity_times_mean_free_path_along_best_axis_1e-16_ohm_m2": 16.8, "resistivity_times_mean_free_path_along_worst_axis_1e-16_ohm_m2": 28.9}, "structure": {"cell": {"a": 12.16, "b": 3.352, "c": 5.765, "beta": 115.28}, "sites": [["Ce", "4i", 0.3964, 0, 0.196], ["Mo", "4i", 0.1592, 0, 0.3244], ["C", "2a", 0, 0, 0], ["C", "4i", 0.2524, 0, 0.7387]], "relaxed_in": "r²SCAN", "starting_structure": "a calculated one from the Materials Project"}, "ground_state": {"method": "r²SCAN", "program": "dft", "energy_above_hull_meV_per_atom": 0, "magnetic_order": "none"}, "notes_on_the_results": {"notes": ["The plasma frequency is 2.85 eV at 21° from [101], 1.95 along b and 1.80 at 21° from [10−1], with a root mean square of 2.25. On their own k-mesh, these sums have 0.63 states per eV and atom at the Fermi level.", "The resistivity times λ is 16.8 × 10⁻¹⁶ Ω m² at 19° from [101], 27.3 along b and 28.9 at 22° from c, with a harmonic mean of 22.9.", "The remaining notes are on the crystal's structure and ground state.", "Learned potentials relaxed some other structures of this formula and put them higher, and DFT didn't calculate them, so one may still be lower."]}, "run_times": {"this_property": ["r²SCAN single point with band energies, 8 runs (7 atoms, 432 k-points): from 14 s (bands at 320 k-points) to 46 s (bands at 2,118 k-points) on 16 vCPUs (AMD EPYC), summing to 3.0 min.", "BoltzTraP2, band interpolation and Boltzmann transport, 3 runs (7 atoms, 5 bands): from 3 s (214 irreducible k-points) to 9 s (1,504 irreducible k-points) on 4 vCPUs (AMD EPYC), summing to 16 s.", "BoltzTraP2, band interpolation and Boltzmann transport (7 atoms, 5 bands, 4,236 irreducible k-points): 72 s on 32 vCPUs (Intel Xeon).", "Together these used 87 vCPU-minutes."]}}